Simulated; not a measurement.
{"property": "capture of carriers at a defect's level", "host": "zinc-blende GaAs", "formula": "GaAs", "space_group": "F-43m", "defect": "Si on a site of As next to Si on a site of As", "symbol": "Si_As–Si_As", "level": "(0/-1)", "series": ["Capture at the levels of Si_As–Si_As in zinc-blende GaAs", "Capture at the (0/-1) level of Si_As in zinc-blende GaAs, alone and with a neighbouring defect"], "method": "Every value is calculated by DFT, and not measured, in our plane-wave PAW DFT code. Each is under its method's name: the screened hybrid HSE06; DD-r²SCAN, which is r²SCAN with a share of 1/ε∞ = 0.086 of unscreened exact exchange; the middle-range hybrid HISS; or plain r²SCAN, whose gap is too narrow. The cell has 216 sites, on r²SCAN's lattice, with one mean-value k-point and smooth cutoffs centred on 300 eV (HSE06 and HISS) and 360 eV (DD-r²SCAN and r²SCAN). The defect's runs and the band edges take large frozen cores for As. Each charge's start came from a search of many sites, shapes and spins in r²SCAN and HSE06, on an earlier build. HSE06 relaxed those starts. To find two states that a downhill path joins, one charge's structure is then given the other charge and relaxed. Each method relaxed both states at those spins, and followed each along the line through the minima, with closed shells kept unpolarised. Lower electronic states were searched for at both minima's structures, and not at the other points. The points take a looser SCF tolerance than the default, which moved a test's energy by under 0.2 meV. Where the carrier leaves its orbital on the defect, the difference of the two curves is extended as a straight line. Levels have Kumagai and Oba's correction (Phys. Rev. B 89, 195205), and count from that method's own band edges. The ions beyond the cell are added, as a second vibration that a point charge displaces, to the relaxation energies, Huang–Rhys factors, light, barriers and cross-sections. Cross-sections follow Alkauskas, Yan and Van de Walle (Phys. Rev. B 90, 075202), on each method's anharmonic curves. All take HSE06's electron–phonon coupling with the bands within 26 meV of the edge, uncorrected for the cell's charge, and a point charge's Sommerfeld factor at HSE06's harmonic mean mass. That analysis is by our own code. There is no spin–orbit coupling, dispersion term, vibrational entropy or narrowing of the gap by vibrations.", "lab_check": {"result": "This kind missed most of the marks that were set before it was compared with measurements. Only its levels passed. The figures are HSE06's, mostly for Si, Ge and GaN, and no gate oxide or silicon nitride was checked.", "levels": "Passed in HSE06 and DD-r²SCAN, and missed in the other two. 55 of 57 were found, and missed by 0.13 eV on average (10% of the gap), and by up to 0.67. DD-r²SCAN's missed by 0.13, HISS's by 0.18 and r²SCAN's by 0.28. Differences within a host missed by 0.14 eV, which is 90% of their mean size, though those over 0.2 eV had the right sign in 93% of pairs. The only three in oxides (Ga₂O₃ and ZnO) were all about 0.4 eV too shallow (34 to 71% of their depth). HSE06's gaps of GaN and AlN are 8% too narrow, and the other hybrids' 5 to 16% too wide. Oxides' gaps may be further off.", "relaxation_energies": "Missed. 20 were too large by 0.17 eV on average (53% of the measured mean), as an offset and not a factor, and the other hybrids' were larger still. In GaN about 0.07 eV of that comes from how the measured ones are defined. Changes within a host were good to 28%, and those over 0.1 eV had the right sign in 96% of pairs. Ten phonon energies were 37% too low, largely as they leave out the ions beyond the cell.", "light": "Missed. All 16 energies were too low, by 0.45 eV on average (17%; DD-r²SCAN's missed by 12% and HISS's by 11%) and by up to 1.3 in ZnO, though changes over 0.2 eV within a host all had the right sign. Ten widths in GaN were within 11% on average, but their order was unreliable.", "cross_sections": "Missed badly. 30 of 44 got a value. The 16 that release under three times their relaxation energy were off by a median factor of 10, and by up to 10⁵. The other 14 were off by a median factor of about 6,000, and by up to 10¹⁰ or more, nearly all too low, as were all 7 at attractive centres.", "barriers": "Missed. The cross-sections' own had a value for only 11, which missed by 0.02 eV on average, or as much as their size. Of the 16 classical barriers on the curves, 8 were under 0.1 eV, and the rest were 0.12 to 2.3 eV. So a high barrier or a small cross-section here doesn't show that the real capture is slow."}, "known_error": "A random sample, of 69 levels of 25 defects, was repeated in HSE06 in a cell about twice as large, at one k-point. In gaps over 2 eV the levels moved by 0.3% of the gap on average, the relaxation energies by 1.5% of their mean and the barriers by 5% of theirs. In narrower gaps those were 1.3%, 7% and 27%, the last mostly in a few cases. Cross-sections typically moved under twofold, but at worst by over 10⁵ (in Ge). By the later, fuller set of those repeats, about one in nine distances between the minima, and one in seven Huang–Rhys factors, moved by 10% or more. Searching 26 crossings in all coordinates changed their barriers by about 20% of their mean, and lowered 5 by over 0.1 eV. In a small cell, VASP's HSE06 repeated 172 sums of the two relaxation energies to 0.3% of their mean in the wider gaps, and to 0.5% in the narrower. In one more it ended in another electronic state, and was 55% higher. A barrier that rests on an extended curve is rough. Searching 61 defects again, with three times the random moves, found a lower state at 7 of their 183 stable charges (4%).", "definitions": "Q is the mass-weighted distance along the straight line from the higher charge's minimum (x = 0) to the lower's (x = 1). A charge's relaxation energy is its energy at the other's structure above its own minimum. Its phonon energy is from the cell's curvature along Q about that minimum, and its Huang–Rhys factor counts the phonons in its relaxation. A barrier on the curves is the least classical energy at which the two states meet, with the carrier at its band's edge. Tunnelling or a crossing off the line can make a real activation energy far lower, and a repulsive centre's field adds to it. Marcus's is (released − λ)²/4λ, for the mean relaxation energy λ, where the two are within twofold. A capture is inverted if it releases more than the final charge's relaxation energy. Light's energies are vertical ones, between the level and that band's edge. They're given where they lie in the gap and both charges keep the carrier on the defect, and don't show that it glows. A width is at half height, for a Gaussian. It takes one vibration along the line for all those in the cell, and so is narrower than they would give wherever soft and stiff ones both take part. A cross-section is for direct capture by many phonons alone, into one final structure, and is the coefficient over √(3kT/m), with the density-of-states mass. It leaves out capture through excited or hydrogen-like states, other vibrations, Auger capture and light, so a real one can be far larger. The carrier is taken to be in its band, though many oxides trap holes by themselves. A host's atom between the sites, with an empty site beside it, has sometimes just swung aside by about 1 Å, with its bonds whole. A small v is a vacancy.", "notes_with_values_in_HSE06_unless_they_name_another_method": ["Some of these results are doubtful; see the notes after them."], "band_gap_eV": {"HSE06": 1.35, "DD-r²SCAN": 1.35, "HISS": 1.72, "r²SCAN": 0.96}, "level_above_valence_band_eV": {"HSE06": 0.15, "DD-r²SCAN": 0.19, "HISS": 0.15, "r²SCAN": 0.11}, "distance_between_the_minima_u½Å": {"HSE06": 1.03, "DD-r²SCAN": 0.75, "HISS": 1.32, "r²SCAN": 0.66}, "longest_move_of_an_atom_Å": {"HSE06": 0.05, "DD-r²SCAN": 0.04, "HISS": 0.07, "r²SCAN": 0.03}, "part_of_each_relaxation_energy_from_ions_beyond_the_cell_eV": 0.01, "states": [{"charge": 0, "net_spin_μB": 0, "structure_in_HSE06": "One Si lies on a 4-fold site of As, with 4 Ga at 2.38 to 2.47 Å. One Si lies on a 4-fold site of As, with 4 Ga at 2.38 to 2.45 Å. Those two atoms are 3.89 Å apart.", "relaxation_energy_eV": {"HSE06": 0.04, "DD-r²SCAN": 0.03, "HISS": 0.05, "r²SCAN": 0.03}, "phonon_energy_meV": {"HSE06": 14, "DD-r²SCAN": 16, "HISS": 14, "r²SCAN": 16}, "Huang_Rhys_factor": {"HSE06": 2.2, "DD-r²SCAN": 1.5, "HISS": 3.2, "r²SCAN": 1.3}}, {"charge": -1, "net_spin_μB": 1, "structure_in_HSE06": "One Si lies on a 4-fold site of As, with 4 Ga at 2.38 to 2.44 Å. One Si lies on a 4-fold site of As, with 4 Ga at 2.38 to 2.43 Å. Those two atoms are 3.93 Å apart.", "relaxation_energy_eV": {"HSE06": 0.05, "DD-r²SCAN": 0.04, "HISS": 0.08, "r²SCAN": 0.03}, "phonon_energy_meV": {"HSE06": 16, "DD-r²SCAN": 18, "HISS": 18, "r²SCAN": 18}, "Huang_Rhys_factor": {"HSE06": 2.5, "DD-r²SCAN": 1.5, "HISS": 4.1, "r²SCAN": 1.3}}], "electron_capture": {"reaction": "Si_As–Si_As(0) + e⁻ → Si_As–Si_As(-1)", "centre": "neutral", "energy_released_eV": {"HSE06": 1.2, "DD-r²SCAN": 1.16, "HISS": 1.56, "r²SCAN": 0.85}, "barrier_rests_on_an_extended_curve_in": "HSE06, DD-r²SCAN, HISS and r²SCAN", "barrier_on_the_curves_eV": {"HSE06": 1.87, "DD-r²SCAN": "over 2.5", "HISS": 2.11, "r²SCAN": 2.11}, "Marcus's_barrier_eV": {"HSE06": "over 2.5", "DD-r²SCAN": "over 2.5", "HISS": "over 2.5", "r²SCAN": "over 2.5"}, "emitted_light_eV": {"HSE06": 1.15, "DD-r²SCAN": 1.12, "HISS": 1.48, "r²SCAN": 0.82}, "its_width_at_0_K_eV": {"HSE06": 0.08, "DD-r²SCAN": 0.07, "HISS": 0.11, "r²SCAN": 0.07}, "absorbed_light_that_frees_the_carrier_eV": {"HSE06": 1.24, "DD-r²SCAN": 1.19, "HISS": 1.62, "r²SCAN": 0.88}, "doubts_on_the_cross_section": "In HSE06 the capture releases over three times its relaxation energy, where one vibration gives far too little, and other routes usually take over. The coupling along the line is very weak, as it is where symmetry forbids it, so other vibrations, or a band just past the edge, may carry the capture.", "direct_multiphonon_cross_section_at_300_K_cm²": {"HSE06": "under 1e-24", "DD-r²SCAN": "under 1e-24", "HISS": "under 1e-24", "r²SCAN": "under 1e-24"}, "in_HSE06": {"coupling_eV_per_u½Å": 0.0002, "coupling_taken_at": "Si_As–Si_As(-1)", "Sommerfeld_factor_at_300_K": 1.0}}, "hole_capture": {"reaction": "Si_As–Si_As(-1) + h⁺ → Si_As–Si_As(0)", "centre": "attractive", "energy_released_eV": {"HSE06": 0.15, "DD-r²SCAN": 0.19, "HISS": 0.15, "r²SCAN": 0.11}, "barrier_rests_on_an_extended_curve_in": "HSE06, DD-r²SCAN, HISS and r²SCAN", "barrier_on_the_curves_eV": {"HSE06": 0.09, "DD-r²SCAN": 0.22, "HISS": 0.06, "r²SCAN": 0.06}, "Marcus's_barrier_eV": {"HSE06": 0.06, "DD-r²SCAN": 0.18, "HISS": 0.03, "r²SCAN": 0.05}, "emitted_light_eV": {"HSE06": 0.11, "DD-r²SCAN": 0.16, "HISS": 0.1, "r²SCAN": 0.08}, "its_width_at_0_K_eV": {"HSE06": 0.07, "DD-r²SCAN": 0.06, "HISS": 0.07}, "absorbed_light_that_frees_the_carrier_eV": {"HSE06": 0.2, "DD-r²SCAN": 0.23, "HISS": 0.23, "r²SCAN": 0.14}, "no_cross_section": "No usable electron–phonon coupling was obtained."}, "agreement_between_methods": {"the_level_lies": {"in the gap's lower half": "HSE06, DD-r²SCAN, HISS and r²SCAN"}, "the_lower_barrier_on_the_curves_is": {"the hole's": "HSE06, DD-r²SCAN, HISS and r²SCAN"}, "the_electron's_capture_is": {"inverted": "HSE06, DD-r²SCAN, HISS and r²SCAN"}, "the_hole's_capture_is": {"inverted": "HSE06, DD-r²SCAN, HISS and r²SCAN"}, "range_of_λ_among_the_hybrids_as_percent_of_its_mean": 70}, "atoms_in_HSE06": {"orbital_that_takes_the_carrier": "By Löwdin's projections at x = 0.5 and one k-point, which can make like atoms differ, it has 10% on Si1 (mostly p), 10% on Si2 (mostly p) and 6% on Ga7 (mostly p), and 23% on the half of the atoms that is furthest from the defect.", "bonds_and_near_distances_that_change_most_Å_from_0_to_-1": ["Ga6–Si2 2.451 → 2.413", "Ga7–Si1 2.469 → 2.435", "Ga5–Si1 2.443 → 2.411", "Ga7–Si2 2.454 → 2.431", "Ga7–As2 2.441 → 2.460", "As1–Ga8 2.479 → 2.461"], "columns": "atom | place at x = 0, in Å from the defect's middle | move to x = 1, in Å | moments at x = 0 and 1, in μB | Bader charges likewise", "nearest_atoms": ["Si1 | 0.00 1.37 1.37 | -0.03 0.02 0.02 | 0.00 0.13 | -0.27 -0.28", "Si2 | 0.00 -1.37 -1.37 | -0.03 -0.02 -0.02 | 0.00 0.12 | -0.27 -0.28", "Ga1 | 1.34 -0.01 -2.79 | -0.01 -0.01 0.01 | 0.00 0.01 | 0.64 0.64", "Ga2 | 1.34 2.78 0.00 | 0.00 0.00 0.02 | 0.00 0.01 | 0.64 0.64", "Ga3 | 1.34 -2.79 -0.01 | -0.01 0.01 -0.01 | 0.00 0.00 | 0.64 0.64", "Ga4 | 1.34 0.01 2.78 | -0.01 0.01 -0.01 | 0.00 0.01 | 0.64 0.64", "Ga5 | -1.48 2.74 2.75 | 0.03 0.02 0.01 | 0.00 0.04 | 0.65 0.64", "Ga6 | -1.49 -2.75 -2.75 | 0.03 -0.01 -0.01 | 0.00 0.04 | 0.65 0.64", "Ga7 | -1.51 -0.01 0.00 | 0.05 0.00 0.00 | 0.00 0.09 | 0.50 0.50", "As1 | -0.06 -4.21 -4.21 | -0.01 -0.02 -0.02 | 0.00 0.04 | -0.78 -0.80", "As2 | -2.90 1.42 -1.42 | 0.01 -0.01 0.01 | 0.00 0.01 | -0.80 -0.81", "Ga8 | -1.47 -5.65 -5.64 | 0.01 -0.01 -0.01 | 0.00 0.01 | 0.80 0.81"]}, "curves_in_HSE06": {"columns": "x | Q in u½Å | the cell's energy in eV above its own minimum, of Si_As–Si_As(0) | of Si_As–Si_As(-1). Brackets mark a point that the curve leaves out, as one charge's electrons are changing their state there or before it, and a dash one that wasn't obtained.", "points": ["-9.70 | -9.97 | 2.581 | (3.956)", "-7.14 | -7.34 | 1.398 | 2.362", "-4.78 | -4.91 | 0.613 | 1.204", "-2.37 | -2.44 | 0.146 | 0.408", "0.00 | 0.00 | 0.000 | 0.035", "0.25 | 0.26 | 0.002 | 0.019", "0.50 | 0.51 | 0.006 | 0.009", "0.75 | 0.77 | 0.014 | 0.002", "1.00 | 1.03 | 0.025 | 0.000", "3.02 | 3.10 | (0.220) | 0.130", "5.40 | 5.55 | – | 0.537", "7.88 | 8.10 | – | 1.491", "9.78 | 10.05 | – | 2.597"]}, "host_crystal": {"primitive_cell_Å": ["2.8340 -2.8341 0.0000", "-2.8340 0.0000 -2.8340", "2.8340 2.8341 0.0000"], "supercell_matrix": [[3, 6, 3], [3, 0, 3], [3, 0, -3]], "nearest_image_Å": 17, "means_over_directions_in_r²SCAN": {"optical_permittivity": 11.67, "static_permittivity": 13.6, "mean_longitudinal_optical_phonon_meV": 36}, "masses_of_one_band_and_valley_in_HSE06": {"electron": {"density_of_states": 0.061, "harmonic_mean": 0.061}, "hole": {"density_of_states": 0.58, "harmonic_mean": 0.13}}}, "notes_on_the_results": {"notes_with_values_in_HSE06_unless_they_name_another_method": ["In DD-r²SCAN and r²SCAN the carrier's orbital reaches across much of the cell, so its values may depend on the cell's size.", "In this host bonds that should be equal can come out slightly unequal. "]}, "run_times": ["HSE06 relaxation and search for lower electronic states in our DFT code, 3 runs (216 atoms): 27 to 33 s each on one H100.", "HSE06 in our DFT code: both charges' relaxations, the points of both curves, and the searches for lower electronic states (216 atoms): 276 s on one H100.", "HSE06 relaxation of the perfect supercell, and band edges in the primitive cell, in our DFT code (216 atoms): 13 s on one H200.", "HSE06 electron–phonon couplings with the band edges in our DFT code (216 atoms): 189 s on one H100.", "DD-r²SCAN in our DFT code: both charges' relaxations, the points of both curves, and the searches for lower electronic states (216 atoms): 354 s on one H100.", "DD-r²SCAN relaxation of the perfect supercell, and band edges in the primitive cell, in our DFT code (216 atoms): 17 s on one H100.", "HISS in our DFT code: both charges' relaxations, the points of both curves, and the searches for lower electronic states (216 atoms): 274 s on one H100.", "HISS relaxation of the perfect supercell, and band edges in the primitive cell, in our DFT code (216 atoms): 24 s on one H100.", "r²SCAN in our DFT code: both charges' relaxations, the points of both curves, and the searches for lower electronic states (216 atoms): 2,432 s on 32 vCPUs (AMD EPYC 9755).", "r²SCAN relaxation of the perfect supercell, and band edges in the primitive cell, in our DFT code (216 atoms): 34 s on 32 vCPUs (AMD EPYC)."]}